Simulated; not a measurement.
{"film": "amorphous InGaZnO₄ of low density (5.53 g/cm³)", "defect": "one added Cl", "series": "Added Cl atoms in amorphous InGaZnO₄ of low density (5.53 g/cm³), from site to site", "method": "Plane-wave PAW DFT in our DFT code, at the one k-point (¼, ¼, ¼) and at the film's own fixed lattice. r²SCAN found the structures, with the middle of a smooth cutoff at 330 eV in the searches and then at 540 eV. HSE06, DD-PBE0 and HISS are single points at those structures, at 510 eV. DD-PBE0 has 1/ε∞ = 0.292 of exact exchange, by the film's calculated ε∞, and HISS is a double range-separated hybrid. An even number of electrons was relaxed without spin, and then tested for a lower magnetic state in r²SCAN, but not in the hybrids. \"HSE06, relaxed\" is no single point, but has each structure converged again in HSE06. At each charge DFT relaxed starting structures about the site. Where a first round of those gave a form of the wanted sort, with an even number of electrons, a learned potential proposed more. The lowest form of that sort was taken, which needn't be the lowest in the cell. Where hops were searched, it then settled, step by step, into any lower minimum that it reaches with its charge kept, either over less than 0.2 eV or, if that minimum is no hop away, by a way no higher than its lowest hop. The film wasn't annealed about it. Only the ion Cl⁻ was searched, between the film's atoms or in the place of an O that it pushes out. The first starts lay within about 3.5 Å of the chosen O, and were followed wherever they relaxed to. A formation energy has the Fermi level at the same method's conduction edge, counts Cl from ½Cl₂ at rest, and has Kumagai and Oba's correction for a charge's images. The edges are from a 2×2×2 mesh through Γ. Electrons that spread over more than a quarter of the atoms are the band's, and give no value. Atoms' charges and spins, lengths and harmonic wavenumbers are r²SCAN's, the last with all but the defect's own atoms held. A free energy adds the ideal gases, those atoms' modes and an O₂'s spin states, less the chosen O's three modes for each O of the film that those atoms include or replace, and no other change in the film's vibrations or edges. To see whether the glass itself had relaxed, each of r²SCAN's forms was undone and relaxed, which can miss a gain. A form one hop away wasn't, and may include one. It's the end of a hop that was recorded, and others may end lower. In, Ga and Zn count as bonded to O, F or N within 2.65, 2.35 and 2.5 Å, and to Cl within 0.35 more. Two anions are bonded within 2.1 Å, or 2.3 with Cl. A metal's count of O leaves out an added O₂. Its bond to O is broken or made if it passes that length by 0.15 Å on both sides. Coordinates are in Å from the middle of the defect's anions, or from the O that has most of a lone hole, as are a form's distances to the chosen site and to other forms. The film's change leaves out any atom that is added or taken out, with its bonds.", "film's_making": "The film is modelled by 8 cubic, periodic and stoichiometric cells of 168 atoms, with no surface and no hydrogen of their own. A learned potential cooled each from a melt, at 10 K/ps from 1,900 to 700 K, in a swollen box that it then released, which left it less dense, with wider voids. r²SCAN relaxed the cells to zero pressure, though a cube keeps a shear stress of about 1 GPa, and aged them: it put a vacancy (neutral, and +2) or a proton at each O, or a hydride beside each metal atom, relaxed, undid that and relaxed again, and kept any form that was over 0.04 eV lower with no O–O or metal–metal bond. A wider search can still find lower ones. A sputtered or ALD film isn't made so, and its structure may differ.", "known_errors": "At 30 sites of ten such defects in three compositions, r²SCAN's search was repeated with up to twice the starts and other random shakes. Of their 55 forms, 51 kept their energy within 0.05 eV. The other four differed by 0.3 to 0.5 eV (20 to 35% of r²SCAN's mean gap), two each way, so a search can miss a lower form. In cells four times as large, relaxed again in r²SCAN at the lower cutoff and with no new search, 55 formation energies moved by 0.13 eV, and 39 levels by 0.12 (root mean squares; both about 9% of that gap). Those of charged added O, of two holes and of two trapped electrons moved by up to 0.5. At the same structures, 16 r²SCAN levels differed in VASP by 0.04 eV, and 47 formation energies by 0.08 (root mean squares; 3 and 6% of that gap).", "lab_check": "No energy or level of this defect in an amorphous film was compared with a measurement, so those and their trends with composition are unchecked. In crystals, the enthalpies of making ZnCl₂, GaCl₃ and InCl₃ from their metals' oxides and Cl₂, with O₂ given off, were compared with measured ones, at 298 K and with r²SCAN's harmonic modes. HSE06's were 0.06 eV off for each Cl (a root mean square; 25% of these small enthalpies), within our bar of 0.2 eV, r²SCAN's 28%, DD-PBE0's 24% and HISS's 9%. HSE06's changes between metals were off by 12% of the measured changes, within our bar of 50%. None has dispersion, which would lower these open crystals, so errors may cancel there. HSE06's gap of amorphous InGaZnO₄ is 21% under measured ones, and DD-PBE0's and HISS's are 8 to 9% over.", "cell": {"atoms": "In24 Ga24 Zn24 O96", "side_Å": 13.19, "film's_density_g/cm³": 5.53}, "site": "cell 8, site 85, an O that was chosen at random, apart from its cell's others", "cell's_gap_eV": {"r²SCAN": 1.25, "HSE06": 2.37, "DD-PBE0": 3.49, "HISS": 3.29, "HSE06, relaxed": 2.42}, "calculated_static_permittivity_in_the_correction": 11.0, "charges": [{"charge": "−1", "starting_structures": "54", "it_is": "a chloride ion", "its_anions": [{"atom": "Cl", "its_metals_(and_how_many_O_each_has)": "Zn at 2.23 Å (3 O), Zn at 2.44 Å (3 O)", "Bader_charge_e": -0.64}], "from_the_chosen_site_Å": 5.71, "film's_change": {"furthest_move": "O by 3.75 Å", "move_over_0.5_Å": "3 O, 1 Ga and 2 Zn", "bonds_broken": "1 Ga–O and 2 Zn–O", "bonds_made": "2 In–O, 2 Ga–O and 2 Zn–O"}, "atoms_within_3.5_Å_xyz": "Cl 0.00 0.00 0.00; Zn -0.97 -1.34 1.49; Zn 1.36 0.93 1.80; O 2.35 1.82 0.40; Ga -1.56 -2.55 -1.30; O -1.25 -3.02 0.48; O -2.94 -0.95 1.36; O 3.25 -0.80 0.53; O -2.71 -1.26 -1.78; O -0.01 1.90 2.93", "its_own_atoms'_wavenumbers_cm⁻¹": [274, 172, 81], "formation_energy_eV": {"r²SCAN": -1.62, "HSE06": -1.42, "DD-PBE0": -1.93, "HISS": -1.87, "HSE06, relaxed": -1.45}, "of_which_the_images'_correction_in_r²SCAN_eV": 0.11, "to_add_for_a_free_energy_eV": {"against": "1 bar of Cl₂"}}], "repeats": [{"method": "r²SCAN in VASP 6.6.1, with its usual PAW potentials (In_d, Ga_d, Zn, O and Cl), at 600 eV and at the same k-point and structures. Where a filled level lies within 0.5 eV of the conduction edge, the lower of a singlet and a triplet is taken. A charged cell's PBEsol start warns of BRMIX, as it begins from neutral atoms. The gases, the alignment, the gap and the edge are VASP's own, the last two from a run at Γ alone.", "cell's_gap_eV": 1.2, "formation_energy_by_charge_eV": {"−1": -1.63}}], "notes": ["At charge −1, this is the form into which it settled while its hops were searched, 0.21 eV under the first search's lowest in r²SCAN."], "note_on_the_runs": "A run of rough relaxations has up to four, with the time of all and the steps of the longest.", "run_times": ["rough r²SCAN relaxations of a search, in our DFT code, 17 runs (168 to 169 atoms): 123 to 2,450 s each on 4 vCPUs (AMD EPYC, Intel Xeon).", "relaxations with a learned potential, and not DFT (169 atoms): 11 s on one shared H100.", "r²SCAN relaxation and single point, in our DFT code, 5 runs (168 to 169 atoms): 151 to 676 s each on 8 vCPUs (AMD EPYC, AMD EPYC 9755, Intel Xeon).", "single points in HSE06, DD-PBE0, HISS, with the search for lower states, in our DFT code, 2 runs (169 atoms): 42 to 83 s each on one H100.", "HSE06 relaxation and single point, in our DFT code, 2 runs (169 atoms): 23 to 26 s each on one H100.", "r²SCAN force constants by finite differences, in our DFT code, 3 runs (168 to 169 atoms): 240 to 458 s each on 8 vCPUs (AMD EPYC, AMD EPYC 9755, Intel Xeon).", "the molecule Cl₂ in each method, with its modes, in our DFT code (2 atoms): 701 s on 8 vCPUs (Intel Xeon).", "rough r²SCAN relaxations of a search, in our DFT code (168 atoms): 42 s on 8 vCPUs (AMD EPYC).", "single points in HSE06, DD-PBE0, HISS, with the search for lower states, in our DFT code (168 atoms): 68 s on one H200.", "HSE06 relaxation and single point, in our DFT code (168 atoms): 33 s on one H200.", "single points in r²SCAN, HSE06, DD-PBE0, HISS, with the search for lower states, in our DFT code (168 atoms): 132 s on one H200.", "single points in HSE06, with the search for lower states, in our DFT code (168 atoms): 52 s on one H200."]}